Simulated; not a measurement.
{"what": "The passage of one Co atom through monolayer 1H-WS₂ with one W vacancy.", "series": ["Metals through monolayer 1H-WS₂ with one W vacancy (the metal changes)", "Co through openings in monolayer 1H-WS₂ (the opening changes)", "Co through sheets with one metal vacancy (the sheet changes)"], "method": "Plane-wave PAW DFT in our DFT code, with a smooth cutoff about 510 eV, Gaussian smearing of 0.01 eV, a dipole correction and a search for lower electronic states at each minimum and top. Structures, and every value that names no other method, are from r²SCAN+rVV10 on Γ alone, at its own lattice constant. The values of HSE06+rVV10, rev-vdW-DF2, RPBE are single points at those structures, and not their own minima or saddles. HSE06's rVV10 has our DFT code's own fitted damping. RPBE has no dispersion. Each value under energies includes the change that r²SCAN+rVV10 gave on a Γ-centred 3×3 k-mesh. The periodic cell is neutral, with one guest, and the sheet free-standing, with no substrate, metal film or field. Energies are static, with no zero-point or thermal terms, and with collinear spin and no spin–orbit coupling.", "search": "The learned potential PET-MAD-S 1.6 proposed the structures: it dropped the atom on up to ten spots of each face (or of one, where they're alike) and put it at 16 random places in the sheet, all within 2.4 Å of the defect's middle, and relaxed 1 way through, of which 1 had its minima relaxed in DFT. The minima and tops given here were then relaxed in r²SCAN+rVV10, with every atom free and the cell fixed, the tops by a climbing elastic band. The atom was also dropped into the widest channel in r²SCAN+rVV10 itself. The path is the lowest over all those hops, which may be joined through copies by symmetry. Hops that looked far lower than the highest weren't climbed. No path was tried on which the atom stays behind in place of one of the sheet's, so a lower route may exist. The landings and the path were chosen on the coarser k-mesh. In choosing the deepest minimum, one more within 0.15 eV of the lowest was also compared on the finer one.", "lab_check": "The barriers are unchecked, as we found no measured one for a metal's passage through a known opening. Against related measurements, mostly on supported sheets or bulk crystals, r²SCAN+rVV10 missed two of our marks. Taking a top under the free atom's energy plus 0.3 eV as passable, it gave 4 of 5 reported outcomes (3 of them inferred with DFT's help), but not the only one that was blocked, Au at bilayer silica. For K on graphene it gave a binding 46% (0.46 eV) stronger, and a height just over 7% lower, than those on graphite, against marks of 25% and 7%. It met our marks on 6 bond lengths in graphene's holes (1.2% off on average; 4 are EXAFS fits of N-doped carbon powders) and on adatoms' sites and magnetism (5 of 6 right, but not Co's site).", "known_errors": "The search can miss a lower path or minimum. A second one, with other random starts and twice the effort, moved 5 of 58 random cases' barriers by over 0.1 eV: one down by 0.4 eV (53%), and four up by 8 to 14%. Another learned potential led DFT to a barrier over 0.1 eV lower in 2 of 27 (by 4 to 5%), and to such a deeper minimum in 1 of 28 (by 7% of its binding). Cells about twice as large moved 10 barriers by 0.05 eV on average (1.5% of their mean, but 45% of the smallest), and their binding energies by up to 7%, though the cases that depend most on the k-mesh weren't among them. In 4 cases VASP, on the same structures, differed by up to 0.02 eV in the barrier (at most 8%) and up to 0.13 eV in the binding energy (29% of that one).", "definitions": "A minimum counts if the guest has pulled none of the sheet's atoms from its place and lies within 3.2 Å of the defect's axis, or else only where no other was found. A landing is the lowest such one that an atom dropped from that side relaxed into, which can lie within the sheet, or at which the proposed paths stopped at over 2.1 Å from the middle on that side, if the way from there has the same top. A barrier is the path's top over that landing, so it leaves out the energy to get away again afterwards. The binding energy is the free atom's and the empty sheet's, less that of the deepest minimum that counts, which needn't lie on the path. A height is over the sheet's middle plane, as that lies about the atom. The solid metal is hcp Co.", "empty_sheet": {"cell": "W26S54", "unstrained_lattice_constant_A": 3.17, "faces_are_alike": true, "widest_straight_channel_radius_to_the_nuclei_A": 1.91, "cell_moment_muB": {"r²SCAN+rVV10": 0.0, "HSE06+rVV10": 0.0, "rev-vdW-DF2": 0.0, "RPBE": 0.0}, "highest_filled_and_lowest_empty_level_from_the_upper_vacuum_eV": {"r²SCAN+rVV10": [-5.85, -5.22], "HSE06+rVV10": [-6.18, -5.13]}, "about": "This is the lowest form that was found from starts near the plain cut. One whose atoms have hopped to other sites could be lower.", "largest_move_as_the_opening_relaxed_A": 0.09}, "free_atom_moment_muB": {"r²SCAN+rVV10": 3.0, "HSE06+rVV10": 3.0, "rev-vdW-DF2": 3.0, "RPBE": 3.0}, "outcome": "From above the atom relaxes as far as it does from below, so no barrier was found on the way in. What holds it back is the depth of its minimum. In r²SCAN+rVV10 the opening holds the atom 5.7 eV more tightly than the perfect sheet does, so getting away costs more than passing.", "energies": {"barrier_from_above_eV": {"r²SCAN+rVV10": 0.0}, "binding_energy_eV": {"r²SCAN+rVV10": 7.84, "HSE06+rVV10": 7.22, "rev-vdW-DF2": 7.79, "RPBE": 6.9}, "deepest_minimum_over_the_solid_metal_eV": {"r²SCAN+rVV10": -2.94}, "deepest_minimum_over_an_adatom_on_the_perfect_sheet_eV": {"r²SCAN+rVV10": -5.69, "HSE06+rVV10": -6.09, "rev-vdW-DF2": -5.28, "RPBE": -5.2}}, "agreement": {"binding_energy": "The 4 functionals span 0.94 eV (12% of r²SCAN+rVV10's value), and agree on the sign."}, "landing_from_above": {"height_A": -0.0, "nearest_neighbours_A": {"S": [2.39, 2.39, 2.42, 2.42, 2.43, 2.43], "W": [3.1, 3.11, 3.17, 3.17]}, "guest_hirshfeld_moment_muB": 2.14, "guest_bader_charge_e": 0.84, "largest_move_of_a_sheet_atom_A": 0.1, "cell_moment_muB": {"r²SCAN+rVV10": 3.0, "HSE06+rVV10": 3.0, "rev-vdW-DF2": 3.0, "RPBE": 3.0}, "highest_filled_and_lowest_empty_level_from_the_upper_vacuum_eV": {"r²SCAN+rVV10": [-5.42, -5.04], "HSE06+rVV10": [-5.78, -4.94]}}, "structures": {"about": "Cartesian positions in Å, from r²SCAN+rVV10, of the guest and of 24 of the sheet's atoms about its way.", "cell": [[14.265, 8.236, 0.0], [-14.265, 8.236, 0.0], [0.0, 0.0, 17.0]], "empty": ["W 3.18 -0.07 0.00", "S 4.80 -0.94 1.56", "S 4.80 -0.94 -1.56", "S -3.12 1.80 1.54", "S -3.12 1.80 -1.54", "S 1.66 -0.96 1.56", "S 1.66 -0.96 -1.56", "W -1.53 2.79 0.00", "S 0.00 1.92 1.56", "S 0.00 1.91 -1.56", "W 1.53 2.79 0.00", "S 3.12 1.80 1.54", "S 3.12 1.80 -1.54", "S 1.59 4.62 1.56", "S 1.59 4.62 -1.56", "W -1.65 -2.72 0.00", "S 0.00 -3.61 1.54", "S 0.00 -3.61 -1.54", "W 1.65 -2.72 0.00", "S 3.21 -3.69 1.56", "S 3.21 -3.69 -1.56", "W -3.18 -0.07 0.00", "S -1.66 -0.96 1.56", "S -1.66 -0.96 -1.56"], "landing_from_above": ["Co 0.09 -0.05 0.00", "W 3.20 -0.05 0.00", "S 4.79 -0.93 1.56", "S 4.79 -0.93 -1.57", "S -3.18 1.84 1.57", "S -3.18 1.84 -1.57", "S 1.65 -0.95 1.56", "S 1.66 -0.96 -1.57", "W -1.61 2.76 0.00", "S -0.01 1.82 1.54", "S -0.01 1.82 -1.53", "W 1.54 2.76 0.00", "S 3.14 1.81 1.55", "S 3.14 1.81 -1.55", "S 1.58 4.59 1.57", "S 1.58 4.59 -1.56", "W -1.62 -2.72 0.00", "S 0.00 -3.62 1.55", "S 0.00 -3.62 -1.55", "W 1.64 -2.75 0.00", "S 3.20 -3.68 1.56", "S 3.20 -3.68 -1.57", "W -3.19 0.02 0.00", "S -1.58 -0.90 1.54", "S -1.58 -0.90 -1.53"]}, "run_times": ["relaxation with r²SCAN+rVV10 in our DFT code (3 atoms): 5 s on 8 vCPUs (AMD EPYC).", "starting structures, relaxed by the learned potential PET-MAD-S 1.6 (80 atoms): 46 s on 4 vCPUs (AMD EPYC).", "r²SCAN+rVV10 relaxations in our DFT code, with searches for lower electronic states, 26 runs (80 to 81 atoms): 65 to 746 s each on 16 vCPUs (AMD EPYC).", "a search for resting places and paths, by the learned potential PET-MAD-S 1.6 (81 atoms): 171 s on 8 vCPUs (AMD EPYC).", "single points in our DFT code, with searches for lower electronic states, by r²SCAN+rVV10, rev-vdW-DF2, RPBE, 4 runs (1 to 81 atoms): 174 to 1,129 s each on 16 vCPUs (AMD EPYC, Intel Xeon 6975P-C).", "HSE06+rVV10 single point in our DFT code, started from r²SCAN+rVV10's, with searches for lower electronic states, 3 runs (1 to 81 atoms): 36 to 40 s each on one H200.", "r²SCAN+rVV10 relaxation of the solid metal in our DFT code (2 atoms): 12 s on 8 vCPUs (AMD EPYC)."]}